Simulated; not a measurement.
{"formula": "Y14ScZr", "space_group": "P4/mmm", "property": "altermagnetism and spin splitting", "method": {"name": "r²SCAN", "program": "dft", "known_error": "Its classing of a given order agreed with a second analysis for all 137 antiferromagnets in our tests, so it is as sure as the calculated order and structure."}, "notes": ["In the calculated order, spins are opposed in all of the Sc–Zr pairs at 5.06 Å and in none of the Sc–Sc pairs at 7.16 Å. The real crystal's pattern can be another.", "The remaining notes are on the crystal's structure and ground state.", "r²SCAN can give a metal moments that are too large, or that the real one lacks, and can choose the wrong order."], "structure": {"cell": {"a": 7.16, "c": 10.057}, "sites": [["Y", "1a", 0, 0, 0], ["Y", "1c", 0.5, 0.5, 0], ["Y", "2e", 0, 0.5, 0.5], ["Y", "2f", 0, 0.5, 0], ["Y", "8r", 0.2516, 0.2516, 0.2554], ["Sc", "1b", 0, 0, 0.5], ["Zr", "1d", 0.5, 0.5, 0.5]], "relaxed_in": "r²SCAN", "starting_structure": "a calculated one from the Alexandria database"}, "values": {"is_altermagnet": false, "largest_spin_moment_within_a_sphere_μB": 1.17}, "ground_state": {"method": "r²SCAN", "program": "dft", "energy_above_hull_meV_per_atom": 86, "magnetic_order": "antiferromagnetic"}, "notes_on_the_results": {"notes": ["It isn't an altermagnet, since a translation takes one spin's atoms to the other's, which makes the two spins' bands the same at every k-point. None of the orders that were searched is one."]}}